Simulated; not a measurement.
{"formula": "BiAlO3", "space_group": "R3c", "property": "surface energy and band edges", "of": {"face": "(1 0 -1 4)", "terminations": ["half a plane of O, with O at 0.20 Å and Bi at 1.06 Å beneath it as cut", "half a plane of O, with O at 1.21 Å and Al at 1.38 Å beneath it as cut"]}, "method": {"name": "r²SCAN on a slab", "program": "dft"}, "notes": ["The cut leaves half of one plane on each side, and a face that ends in a whole plane can have very different values.", "The slab's two sides differ, so its energy and stress are their means, and any pair of numbers is in the order of the terminations.", "The slab is bare and stoichiometric. A learned potential (PET-OMat) chose its cut.", "The values leave out spin–orbit coupling.", "The remaining notes are on the crystal's structure and ground state.", "The measured crystal that matches it was made under high pressure, and may be only metastable at normal pressure.", "A real form can lie above another if it is made at high pressure or temperature. DFT can also misrank two forms, as r²SCAN puts rutile above anatase, and hcp Co above bcc.", "With spin–orbit coupling a gap in r²SCAN is usually too narrow, so it needn't be nearer the real one than the gap without."], "caution": "Some of these results are doubtful; see the notes after them.", "values": {"mean_surface_energy_J_per_m2": null, "ionisation_energy_eV": null, "electron_affinity_eV": null}, "structure": {"cell": {"a": 5.373, "c": 13.357}, "sites": [["Bi", "6a", 0, 0, 0], ["Al", "6a", 0, 0, 0.2241], ["O", "18b", 0.1353, 0.3445, 0.295]], "relaxed_in": "r²SCAN", "starting_structure": "a measured one from the Crystallography Open Database", "slab": {"atoms": 60, "thickness_A": 16.3, "surface_cell": {"a": 5.37, "b": 7.64, "gamma": 90.0}}}, "ground_state": {"method": "r²SCAN", "program": "dft", "energy_above_hull_meV_per_atom": 53, "magnetic_order": "none"}, "notes_on_the_results": {"notes": ["As cut, the slab has an electric field inside, from a polar cut or from charge that passes between its sides, and it wasn't relaxed. Another termination of this face needn't have one. Such a field tilts a slab's levels, and makes its energy depend on its thickness. So its figures are unreliable, and none is given as a value.", "The cut breaks 9.8 Al–O (1.87 to 1.98 Å) and 9.8 Bi–O (2.29 to 2.54 Å) bonds per nm², besides 7.3 Bi–O (2.93 Å) contacts, for the two new faces together.", "The remaining notes are on the crystal's structure and ground state.", "Another structure of this formula, one built by analogy with a form of BiGaO₃, in space group Pcca, lies 7 meV per atom below the crystal.", "Without spin–orbit coupling, a wide gap in r²SCAN of an oxide of Bi is typically within about 10% of the measured edge of absorption."], "on_the_method": {"known_error": "None applies, since it gives no value."}}, "run_times": {"this_property": ["The learned potential PET-OMat, first guess at the structure, which DFT may not use (10 atoms): 12 s on 4 vCPUs (AMD EPYC).", "The learned potential PET-OMat, screening and relaxations of candidate slabs, 5 runs (at most 128 atoms): from 74 s (1 face) to 12 min (13 faces) on 16 vCPUs (AMD EPYC), summing to 22 min.", "r²SCAN single point, 13 runs: from 15 s (50 atoms, 16 k-points, cell with vacuum) to 18 min (100 atoms, 66 k-points, cell with vacuum) on 16 vCPUs, summing to 31 min.", "r²SCAN single point, 6 runs: from 6 s (10 atoms, 112 k-points) to 29 s (20 atoms, 72 k-points) on 4 vCPUs, summing to 80 s.", "r²SCAN relaxation in a fixed cell, 4 runs (cell with vacuum): from 4.3 min (60 atoms, 6 k-points, 10 steps) to 6.9 min (100 atoms, 6 k-points, 12 steps) on 16 vCPUs, summing to 24 min.", "r²SCAN single point with band energies (100 atoms, 12 k-points, bands at 22 k-points, cell with vacuum): 5.6 min on 16 vCPUs (AMD EPYC).", "r²SCAN single point with band energies (10 atoms, 4×4×4 k-mesh, bands at 1 k-point): 4 s on 4 vCPUs (AMD EPYC).", "HSE06 single point with band energies (10 atoms, 4×4×4 k-mesh, bands at 1 k-point): 19 s on 16 vCPUs (Intel Xeon).", "Together these used 22 vCPU-hours.", "These runs were for 7 cuts of its faces together."]}}